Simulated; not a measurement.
{"series": "Cs through openings in monolayer 1H-WS₂", "what_changes": "the opening", "about": "These values are gathered from the members' own records, and the series may have further members that aren't given here. A pair of members is compared in the methods that have both. The methods disagree on it if two put it in opposite orders, each by more than any stated margin, and it's otherwise too close to tell if one is within that margin. Signs are counted likewise. A percentage is null where the mean size is within the margin. Agreement between methods doesn't show that they're right.", "quantities": [{"quantity": "the barrier for one neutral atom to pass through, from where it lands on the upper face (0 where it falls into the opening; a low one can hide a deep trap, as it leaves out the energy to get away), in eV", "methods_and_checks": ["Plane-wave PAW DFT in our DFT code, on a neutral, free-standing sheet. r²SCAN+rVV10 (in TaS₂ and NbS₂, rev-vdW-DF2) relaxed the minima and paths, which the learned potential PET-MAD-S 1.6 proposed, and the other functionals are single points at its structures. The barriers are unchecked, as we found no measured one for a metal's passage through a known opening. Against related measurements, mostly on supported sheets or bulk crystals, r²SCAN+rVV10 missed two of our marks. Taking a top under the free atom's energy plus 0.3 eV as passable, it gave 4 of 5 reported outcomes (3 of them inferred with DFT's help), but not the only one that was blocked, Au at bilayer silica. For K on graphene it gave a binding 46% (0.46 eV) stronger, and a height just over 7% lower, than those on graphite, against marks of 25% and 7%. It met our marks on 6 bond lengths in graphene's holes (1.2% off on average; 4 are EXAFS fits of N-doped carbon powders) and on adatoms' sites and magnetism (5 of 6 right, but not Co's site). The search can miss a lower path or minimum. A second one, with other random starts and twice the effort, moved 5 of 58 random cases' barriers by over 0.1 eV: one down by 0.4 eV (53%), and four up by 8 to 14%. Another learned potential led DFT to a barrier over 0.1 eV lower in 2 of 27 (by 4 to 5%), and to such a deeper minimum in 1 of 28 (by 7% of its binding). Cells about twice as large moved 10 barriers by 0.05 eV on average (1.5% of their mean, but 45% of the smallest), and their binding energies by up to 7%, though the cases that depend most on the k-mesh weren't among them. In 4 cases VASP, on the same structures, differed by up to 0.02 eV in the barrier (at most 8%) and up to 0.13 eV in the binding energy (29% of that one)."], "members": [{"member": "O in place of one S of the upper face", "r²SCAN+rVV10": 14.66, "HSE06+rVV10": 13.96, "rev-vdW-DF2": 14.18, "RPBE": 14.87}, {"member": "no defect", "r²SCAN+rVV10": 15.33, "HSE06+rVV10": 14.72, "rev-vdW-DF2": 14.74, "RPBE": 15.53}, {"member": "one S vacancy in the upper face", "r²SCAN+rVV10": 13.47, "HSE06+rVV10": 12.93, "rev-vdW-DF2": 13.05, "RPBE": 13.69}, {"member": "one W vacancy", "r²SCAN+rVV10": 6.23, "HSE06+rVV10": 5.57, "rev-vdW-DF2": 5.9, "RPBE": 6.58}, {"member": "two S vacancies, one in each face and as close as they can be", "r²SCAN+rVV10": 10.52, "HSE06+rVV10": 9.87, "rev-vdW-DF2": 10.42, "RPBE": 11.2}, {"member": "two neighbouring S vacancies in the upper face", "r²SCAN+rVV10": 13.41, "HSE06+rVV10": 12.88, "rev-vdW-DF2": 13.02, "RPBE": 13.62}, {"member": "a vacancy of one W and three of its S neighbours (cut from the upper face)", "r²SCAN+rVV10": 5.41, "HSE06+rVV10": 5.12, "rev-vdW-DF2": 5.14, "RPBE": 5.47}, {"member": "two neighbouring empty S columns", "r²SCAN+rVV10": 7.09, "HSE06+rVV10": 6.57, "rev-vdW-DF2": 7.14, "RPBE": 7.93}, {"member": "a vacancy of one W and all its six S neighbours", "note": "In r²SCAN+rVV10 the opening holds the atom 2.1 eV more tightly than the perfect sheet does, so getting away costs more than passing. ", "r²SCAN+rVV10": 1.87, "HSE06+rVV10": 1.7, "rev-vdW-DF2": 1.67, "RPBE": 2.07}], "agreement": {"margin": 0.1, "all methods": {"on_each_member's_sign": {"agree": 9, "disagree": 0}, "on_each_pair's_order": {"agree": 35, "disagree": 0, "too_close_to_tell": 1}}, "HSE06+rVV10 against r²SCAN+rVV10": {"on_each_member's_sign": {"agree": 9, "disagree": 0}, "on_each_pair's_order": {"agree": 35, "disagree": 0, "too_close_to_tell": 1}, "mean_difference": -0.519, "mean_absolute_difference_as_percent_of_the_mean_size": 5.3, "mean_absolute_difference_in_changes_between_members_as_percent_of_their_mean_size": 3.5}, "rev-vdW-DF2 against r²SCAN+rVV10": {"on_each_member's_sign": {"agree": 9, "disagree": 0}, "on_each_pair's_order": {"agree": 35, "disagree": 0, "too_close_to_tell": 1}, "mean_difference": -0.303, "mean_absolute_difference_as_percent_of_the_mean_size": 3.2, "mean_absolute_difference_in_changes_between_members_as_percent_of_their_mean_size": 4.2}, "RPBE against r²SCAN+rVV10": {"on_each_member's_sign": {"agree": 9, "disagree": 0}, "on_each_pair's_order": {"agree": 35, "disagree": 0, "too_close_to_tell": 1}, "mean_difference": 0.33, "mean_absolute_difference_as_percent_of_the_mean_size": 3.4, "mean_absolute_difference_in_changes_between_members_as_percent_of_their_mean_size": 4.8}}}, {"quantity": "the atom's binding energy in the deepest minimum that was found at the opening with the sheet's atoms in their places, from the free atom (positive where it binds), in eV", "methods_and_checks": ["Plane-wave PAW DFT in our DFT code, on a neutral, free-standing sheet. r²SCAN+rVV10 (in TaS₂ and NbS₂, rev-vdW-DF2) relaxed the minima and paths, which the learned potential PET-MAD-S 1.6 proposed, and the other functionals are single points at its structures. The barriers are unchecked, as we found no measured one for a metal's passage through a known opening. Against related measurements, mostly on supported sheets or bulk crystals, r²SCAN+rVV10 missed two of our marks. Taking a top under the free atom's energy plus 0.3 eV as passable, it gave 4 of 5 reported outcomes (3 of them inferred with DFT's help), but not the only one that was blocked, Au at bilayer silica. For K on graphene it gave a binding 46% (0.46 eV) stronger, and a height just over 7% lower, than those on graphite, against marks of 25% and 7%. It met our marks on 6 bond lengths in graphene's holes (1.2% off on average; 4 are EXAFS fits of N-doped carbon powders) and on adatoms' sites and magnetism (5 of 6 right, but not Co's site). The search can miss a lower path or minimum. A second one, with other random starts and twice the effort, moved 5 of 58 random cases' barriers by over 0.1 eV: one down by 0.4 eV (53%), and four up by 8 to 14%. Another learned potential led DFT to a barrier over 0.1 eV lower in 2 of 27 (by 4 to 5%), and to such a deeper minimum in 1 of 28 (by 7% of its binding). Cells about twice as large moved 10 barriers by 0.05 eV on average (1.5% of their mean, but 45% of the smallest), and their binding energies by up to 7%, though the cases that depend most on the k-mesh weren't among them. In 4 cases VASP, on the same structures, differed by up to 0.02 eV in the barrier (at most 8%) and up to 0.13 eV in the binding energy (29% of that one)."], "members": [{"member": "O in place of one S of the upper face", "r²SCAN+rVV10": 2.22, "HSE06+rVV10": 2.15, "rev-vdW-DF2": 1.88, "RPBE": 1.25}, {"member": "no defect", "r²SCAN+rVV10": 1.72, "HSE06+rVV10": 1.67, "rev-vdW-DF2": 1.4, "RPBE": 0.91}, {"member": "one S vacancy in the upper face", "r²SCAN+rVV10": 2.92, "HSE06+rVV10": 2.95, "rev-vdW-DF2": 2.56, "RPBE": 2.02}, {"member": "one W vacancy", "r²SCAN+rVV10": 3.59, "HSE06+rVV10": 3.67, "rev-vdW-DF2": 3.22, "RPBE": 2.78}, {"member": "two S vacancies, one in each face and as close as they can be", "r²SCAN+rVV10": 2.93, "HSE06+rVV10": 2.95, "rev-vdW-DF2": 2.58, "RPBE": 2.06}, {"member": "two neighbouring S vacancies in the upper face", "r²SCAN+rVV10": 2.97, "HSE06+rVV10": 2.98, "rev-vdW-DF2": 2.66, "RPBE": 2.15}, {"member": "a vacancy of one W and three of its S neighbours (cut from the upper face)", "r²SCAN+rVV10": 3.16, "HSE06+rVV10": 3.12, "rev-vdW-DF2": 2.87, "RPBE": 2.38}, {"member": "two neighbouring empty S columns", "r²SCAN+rVV10": 3.31, "HSE06+rVV10": 3.38, "rev-vdW-DF2": 2.96, "RPBE": 2.46}, {"member": "a vacancy of one W and all its six S neighbours", "r²SCAN+rVV10": 3.77, "HSE06+rVV10": 3.67, "rev-vdW-DF2": 3.57, "RPBE": 3.04}], "agreement": {"margin": 0.1, "all methods": {"on_each_member's_sign": {"agree": 9, "disagree": 0}, "on_each_pair's_order": {"agree": 31, "disagree": 0, "too_close_to_tell": 5}}, "HSE06+rVV10 against r²SCAN+rVV10": {"on_each_member's_sign": {"agree": 9, "disagree": 0}, "on_each_pair's_order": {"agree": 32, "disagree": 0, "too_close_to_tell": 4}, "mean_difference": -0.00556, "mean_absolute_difference_as_percent_of_the_mean_size": 1.8, "mean_absolute_difference_in_changes_between_members_as_percent_of_their_mean_size": 10.2}, "rev-vdW-DF2 against r²SCAN+rVV10": {"on_each_member's_sign": {"agree": 9, "disagree": 0}, "on_each_pair's_order": {"agree": 32, "disagree": 0, "too_close_to_tell": 4}, "mean_difference": -0.321, "mean_absolute_difference_as_percent_of_the_mean_size": 10.9, "mean_absolute_difference_in_changes_between_members_as_percent_of_their_mean_size": 7.5}, "RPBE against r²SCAN+rVV10": {"on_each_member's_sign": {"agree": 9, "disagree": 0}, "on_each_pair's_order": {"agree": 32, "disagree": 0, "too_close_to_tell": 4}, "mean_difference": -0.838, "mean_absolute_difference_as_percent_of_the_mean_size": 28.4, "mean_absolute_difference_in_changes_between_members_as_percent_of_their_mean_size": 11.1}}}]}